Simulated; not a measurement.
{"formula": "LiTlMgF6", "space_group": "P4_2nm", "property": "electric field gradients and quadrupole couplings", "method": {"name": "r²SCAN", "program": "dft", "known_error": "In our tests on 74 crystals, 83 quadrupole couplings of various elements lay typically 10% from the measured ones, and within 25% four times in five, though small ones can be far off."}, "notes": ["The gradients are for atoms at rest. Vzz is the tensor's principal value of largest size. A coupling is the size of eQVzz/h, for the isotope's tabulated quadrupole moment Q (Stone, IAEA, INDC(NDS)-0833, 2021). A site's number counts its element's sites in the structure's order.", "Spin–orbit coupling is left out, which can move the gradients at and beside Tl. In our tests it moved some heavy elements' by next to nothing, and Bi's in Bi₂Se₃ by over half.", "We haven't compared a gradient at Tl with measurement, so the known error doesn't cover it.", "The remaining notes are on the crystal's structure and ground state.", "The gap of a halide in r²SCAN is typically 25 to 35% too narrow, by our tests."], "structure": {"cell": {"a": 4.806, "c": 9.547}, "sites": [["Li", "2a", 0, 0, 0], ["Tl", "2a", 0, 0, 0.3331], ["Mg", "2a", 0, 0, 0.6675], ["F", "4c", 0.1827, 0.1827, 0.8296], ["F", "4c", 0.1985, 0.1985, 0.5126], ["F", "4c", 0.207, 0.207, 0.16]], "relaxed_in": "r²SCAN", "starting_structure": "a calculated one from the Alexandria database"}, "values": {"sites": {"Li": {"Vzz_1e21_V_per_m2": -0.037, "asymmetry": 0.28, "isotope": "7Li", "quadrupole_coupling_size_MHz": 0.035, "highest_NQR_line_MHz": 0.018}, "Tl": {"Vzz_1e21_V_per_m2": 11.1, "asymmetry": 0.57}, "Mg": {"Vzz_1e21_V_per_m2": 0.55, "asymmetry": 0.74, "Vzz_axis": "at right angles to c", "isotope": "25Mg", "quadrupole_coupling_size_MHz": 2.67, "highest_NQR_line_MHz": 0.737}, "F1": {"Vzz_1e21_V_per_m2": 8.81, "asymmetry": 0.45}, "F2": {"Vzz_1e21_V_per_m2": 8.69, "asymmetry": 0.77}, "F3": {"Vzz_1e21_V_per_m2": 9.32, "asymmetry": 0.59}}}, "ground_state": {"method": "r²SCAN", "program": "dft", "energy_above_hull_meV_per_atom": 31, "magnetic_order": "none"}, "run_times": {"this_property": ["r²SCAN single point with electric field gradients (18 atoms, 192 k-points): 31 s on 4 vCPUs (Intel Xeon)."]}}